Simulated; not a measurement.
{"molecule": "PH(NHMe)2", "what": "How bis(methylamino)phosphine ionises, takes up an electron and breaks into ions, in the gas", "formula": "C2H9N2P", "ligands": {"NHMe": "methylamido"}, "about": "Each species is calculated as one molecule in vacuum, in its lowest form found. Molecules are chosen to fill series, and some have never been made.", "series": ["The ions of MH(NHMe)2, in the gas", "The ions of PHX2, in the gas", "The ions of PH₃₋ₙ(NHMe)ₙ, in the gas", "Ions by the loss of H from MH(NHMe)2, in the gas", "Ions by the loss of H from PHX2, in the gas", "Ions by the loss of H from PH₃₋ₙ(NHMe)ₙ, in the gas", "Ions by the loss of NHMe from MH(NHMe)2, in the gas", "Ions by the loss of X from PHX2, in the gas", "Ions by the loss of NHMe from PH₃₋ₙ(NHMe)ₙ, in the gas"], "method": {"program": "PySCF 2.15.1, with density fitting. Our own code converges most of its orbitals, by direct minimisation, moves the atoms, and does some of its sums in a faster order.", "structures": "Relaxed in ωB97X-D3(BJ) and def2-TZVP (def2-SVP on C and H past 12 atoms), with core potentials beyond Kr, and with diffuse s and p functions for an anion. Differences of its forces gave the harmonic vibrations. Hirshfeld's charges and spins rest on spherical, spin-restricted Hartree–Fock atoms in their ground configurations, with fractional fillings.", "search": "A neutral's shapes, conformers and spins were searched with the learned potential OrbMol-v2, and then with DFT. Each ion was relaxed in its likely spins, first in def2-SVP, from the neutral's structure, from forms that the potential proposed and, with up to 8 atoms, from stretched and bent ones. It's the lowest form that any start reached, even if its bonds changed. Other isomers weren't searched for, and may lie lower.", "energies": "Differences of single points on those structures, with all electrons and scalar relativity (X2C), in x2c-TZVPPall with diffuse s, p and d functions (on H, x2c-TZVPall with a diffuse s). Each electronic state is the lowest found in ωB97X-D3(BJ), and the other methods start from it. Open shells are unrestricted, and so is a singlet where that was found to lower it. The main method is ωB97M-V, whose VV10 term is added after convergence, and B2GP-PLYP is a double hybrid. Each species has the spin that is lowest in ωB97M-V, unless all three other functionals put another lower. PBE0, and r²SCAN more so, tend to spread a hole or an extra electron too widely, which makes such ions too stable. An anion counts only if it holds its electron, in ωB97M-V and at its own structure, since the energy of one that doesn't depends on the basis.", "CCSD(T)": "On BHandHLYP's determinant of the same state, in x2c-QZVPPall with diffuse s to f functions (on H, x2c-TZVPPall with diffuse s and p). The empty orbitals are cut to the natural ones with fillings over about 10⁻⁴, and MP2 adds the rest. The valence is correlated, with the outer core of groups 1 to 12 and the filled d shell of groups 13 and 14. It isn't extrapolated to a complete basis.", "shared_terms": "Every method's value includes the same spin–orbit shift, from two-component X2C with Boettger's screening, in a split-valence basis, with 30% exact and 70% non-collinear Slater exchange, whose spin part is scaled where a transition metal's spin would otherwise change. In tests that scaling itself lowered a state by up to 0.14 eV (2% of an ionisation energy), and which states had it isn't recorded. The shift can also miss much of a degenerate level's lowering, which matters most in small radicals of heavy metals. Adiabatic values and thresholds are for 0 K, with the same unscaled zero-point energies. Vertical ones have none. An affinity is positive where the anion lies below the neutral.", "neutrals_whose_search_was_refined_in_PBE0-D3(BJ)_in_dft": ["PH(NHMe)2", "P(NHMe)2", "NHMe"]}, "checks_against_measurements": ["On 58 measured vertical ionisation energies of main-group molecules (all closed-shell, and mostly halides, hydrides and organics), ωB97M-V is off by a mean of 0.14 eV (1.3%), which passes the limit of 3% that was set beforehand, as do its trends. It had no case like this one, so this counts as unchecked.", "On 34 measured adiabatic ionisation energies of main-group molecules (mostly small hydrides, halides and alkyls, and none of Ga, In, Sn or Zn), ωB97M-V is off by a mean of 0.16 eV (1.6%), which passes the limit of 3% that was set beforehand, as do its trends. It had no case like this one, so this counts as unchecked.", "On 16 measured thresholds of dissociative ionisation (of halomethanes, three hydrides and three carbonyls), ωB97M-V is off by a mean of 0.25 eV (2.1%), which passes the limit of 3% that was set beforehand, as do its trends. It had no case like this one, so this counts as unchecked.", "Vertical affinities and the other thresholds have no check of their own."], "check_of_the_search": "120 of these molecules, of up to 25 atoms, were drawn at random and calculated again from other starts, with twice the search. Of 63 main-group ones, 59 kept their ionisation energies and adiabatic affinity within 0.05 eV (about 0.5% of an ionisation energy), and in 1 a value changed by over 0.2 eV or only one search found the ion. Of 57 with a transition metal, 54 kept their ionisation energies and adiabatic affinity within 0.05 eV (about 0.5% of an ionisation energy), and in none a value changed by over 0.2 eV or only one search found the ion.", "check_in_a_second_code": "Psi4 1.11 repeated ωB97M-V's single points for 56 small molecules drawn at random, from its own first guess and with no search for the electronic state. Of 99 adiabatic ionisation energies and affinities, 88 agree within 0.02 eV (about 0.2% of an ionisation energy, or 1% of an affinity), and 9 differ by over 0.1 eV. In 8 of those Psi4's total energies are the higher, as they would be if it stopped in a higher state. The median difference is 0.3 meV. ", "ionisation": {"vertical_ionisation_energy": {"eV": {"ωB97M-V": 8.71, "PBE0-D3(BJ)": 8.4, "r²SCAN-D4": 8.19, "B2GP-PLYP-D3(BJ)": 8.58, "CCSD(T)": 8.7}, "agreement": "They agree on its sign, and span 0.52 eV (6% of ωB97M-V's).", "of_which_eV": {"spin–orbit": 0.0}}, "adiabatic_ionisation_energy": {"eV": {"ωB97M-V": 7.69, "PBE0-D3(BJ)": 7.49, "r²SCAN-D4": 7.38, "B2GP-PLYP-D3(BJ)": 7.55, "CCSD(T)": 7.71}, "agreement": "They agree on its sign, and span 0.33 eV (4% of ωB97M-V's).", "of_which_eV": {"zero-point": 0.0, "spin–orbit": 0.0}}, "the_ion's_relaxation_from_the_neutral's_structure_in_ωB97M-V_eV": -1.02, "the_orbital_that_is_emptied_in_ωB97M-V": {"percent_on": {"N 2p": 84, "H 1s": 11}, "rms_radius_Å": 1.9, "without_that_electron_it_is_a": "doublet"}}, "attachment": {"notes": ["At the neutral's structure, PH(NHMe)2⁻ isn't bound in these calculations, so no vertical affinity is given.", "No form of PH(NHMe)2⁻ was found that holds its electron and lies less than 1 eV above PH(NHMe)2, in ωB97X-D3(BJ) and without zero-point energy."]}, "breaking": {"a_threshold_is": "The least energy that an electron has to bring, for two parts at rest in their lowest forms. An ion can appear later than that, since no barrier or rate of breaking is calculated, and attachment happens only at the molecule's resonances, which aren't calculated either. A negative threshold means that the step gives out energy. To break a bond into neutrals or an ion pair, an electron usually has to excite the molecule first, which can take several eV more than the energy given. Only the breaks that are listed were calculated, and another, such as one within a ligand or the loss of H2 or HX, may need less.", "breaks": [{"parts": [{"species": "P(NHMe)2", "name": "bis(methylamido)phosphorus", "spins": {"P(NHMe)2": "doublet", "P(NHMe)2⁺": "singlet", "P(NHMe)2⁻": "singlet"}, "in_ωB97M-V_eV": {"adiabatic ionisation energy": 5.46, "adiabatic electron affinity": 0.53}}, {"species": "H", "name": "hydrogen atom", "spins": {"H": "doublet", "H⁺": "singlet", "H⁻": "singlet"}, "in_ωB97M-V_eV": {"adiabatic ionisation energy": 13.45, "adiabatic electron affinity": 0.76}}], "thresholds": [{"bond dissociation energy at 0 K": "PH(NHMe)2 → P(NHMe)2 + H", "eV": {"ωB97M-V": 3.3, "PBE0-D3(BJ)": 3.16, "r²SCAN-D4": 3.13, "B2GP-PLYP-D3(BJ)": 3.2, "CCSD(T)": 3.31}, "agreement": "They agree on its sign, and span 0.18 eV (5% of ωB97M-V's).", "of_which_eV": {"zero-point": -0.28, "spin–orbit": 0.0}}, {"dissociative ionisation": "e⁻ + PH(NHMe)2 → P(NHMe)2⁺ + H + 2 e⁻", "eV": {"ωB97M-V": 8.76, "PBE0-D3(BJ)": 8.77, "r²SCAN-D4": 8.74, "B2GP-PLYP-D3(BJ)": 8.69, "CCSD(T)": 8.82}, "agreement": "They agree on its sign, and span 0.13 eV (1% of ωB97M-V's).", "of_which_eV": {"zero-point": -0.21, "spin–orbit": 0.0}, "dissociation_energy_of_PH(NHMe)2⁺_into_these_in_ωB97M-V_eV": 1.08}, {"dissociative ionisation": "e⁻ + PH(NHMe)2 → P(NHMe)2 + H⁺ + 2 e⁻", "eV": {"ωB97M-V": 16.75, "PBE0-D3(BJ)": 16.79, "r²SCAN-D4": 16.74, "B2GP-PLYP-D3(BJ)": 16.78, "CCSD(T)": 16.91}, "agreement": "They agree on its sign, and span 0.17 eV (1% of ωB97M-V's).", "of_which_eV": {"zero-point": -0.28, "spin–orbit": 0.0}, "dissociation_energy_of_PH(NHMe)2⁺_into_these_in_ωB97M-V_eV": 9.07}, {"dissociative attachment": "e⁻ + PH(NHMe)2 → P(NHMe)2⁻ + H", "eV": {"ωB97M-V": 2.77, "PBE0-D3(BJ)": 2.73, "r²SCAN-D4": 2.72, "B2GP-PLYP-D3(BJ)": 2.75, "CCSD(T)": 2.73}, "agreement": "They agree on its sign, and span 0.05 eV (2% of ωB97M-V's).", "of_which_eV": {"zero-point": -0.33, "spin–orbit": 0.0}}, {"dissociative attachment": "e⁻ + PH(NHMe)2 → P(NHMe)2 + H⁻", "eV": {"ωB97M-V": 2.54, "PBE0-D3(BJ)": 2.57, "r²SCAN-D4": 2.45, "B2GP-PLYP-D3(BJ)": 2.69, "CCSD(T)": 2.58}, "agreement": "They agree on its sign, and span 0.24 eV (9% of ωB97M-V's).", "of_which_eV": {"zero-point": -0.28, "spin–orbit": 0.0}}, {"ion pair": "e⁻ + PH(NHMe)2 → P(NHMe)2⁺ + H⁻ + e⁻", "eV": {"ωB97M-V": 8.0, "PBE0-D3(BJ)": 8.19, "r²SCAN-D4": 8.06, "B2GP-PLYP-D3(BJ)": 8.18, "CCSD(T)": 8.1}, "agreement": "They agree on its sign, and span 0.19 eV (2% of ωB97M-V's).", "of_which_eV": {"zero-point": -0.21, "spin–orbit": 0.0}}]}, {"parts": [{"species": "PH(NHMe)", "name": "hydrido(methylamido)phosphorus", "spins": {"PH(NHMe)": "doublet", "PH(NHMe)⁺": "singlet", "PH(NHMe)⁻": "singlet"}, "in_ωB97M-V_eV": {"adiabatic ionisation energy": 6.9, "adiabatic electron affinity": 0.65}}, {"species": "NHMe", "name": "methylaminyl radical", "spins": {"NHMe": "doublet", "NHMe⁺": "singlet", "NHMe⁻": "singlet"}, "in_ωB97M-V_eV": {"adiabatic ionisation energy, to NHMe⁺ (rearranged)": 5.94, "adiabatic electron affinity": 0.39}, "notes": ["NHMe⁺ has 1 stretched or broken C–H bond (2.00 Å) and 1 new N–H contact at a bonding distance (1.02 Å).", "In the search's def2-SVP, the lowest form with the neutral's bonds is a triplet 3.9 eV higher, which may not be a minimum."]}], "thresholds": [{"bond dissociation energy at 0 K": "PH(NHMe)2 → PH(NHMe) + NHMe", "eV": {"ωB97M-V": 3.16, "PBE0-D3(BJ)": 3.0, "r²SCAN-D4": 2.83, "B2GP-PLYP-D3(BJ)": 3.07, "CCSD(T)": 3.15}, "agreement": "They agree on its sign, and span 0.33 eV (10% of ωB97M-V's).", "of_which_eV": {"zero-point": -0.23, "spin–orbit": 0.0}}, {"dissociative ionisation": "e⁻ + PH(NHMe)2 → PH(NHMe)⁺ + NHMe + 2 e⁻", "eV": {"ωB97M-V": 10.06, "PBE0-D3(BJ)": 10.09, "r²SCAN-D4": 9.94, "B2GP-PLYP-D3(BJ)": 10.01, "CCSD(T)": 10.07}, "agreement": "They agree on its sign, and span 0.15 eV (1% of ωB97M-V's).", "of_which_eV": {"zero-point": -0.16, "spin–orbit": 0.0}, "dissociation_energy_of_PH(NHMe)2⁺_into_these_in_ωB97M-V_eV": 2.37}, {"dissociative ionisation": "e⁻ + PH(NHMe)2 → PH(NHMe) + NHMe⁺ (rearranged) + 2 e⁻", "eV": {"ωB97M-V": 9.1, "PBE0-D3(BJ)": 9.1, "r²SCAN-D4": 9.02, "B2GP-PLYP-D3(BJ)": 9.03, "CCSD(T)": 9.11}, "agreement": "They agree on its sign, and span 0.09 eV (1% of ωB97M-V's).", "of_which_eV": {"zero-point": -0.08, "spin–orbit": 0.0}, "dissociation_energy_of_PH(NHMe)2⁺_into_these_in_ωB97M-V_eV": 1.41}, {"dissociative attachment": "e⁻ + PH(NHMe)2 → PH(NHMe)⁻ + NHMe", "eV": {"ωB97M-V": 2.51, "PBE0-D3(BJ)": 2.45, "r²SCAN-D4": 2.29, "B2GP-PLYP-D3(BJ)": 2.52, "CCSD(T)": 2.46}, "agreement": "They agree on its sign, and span 0.23 eV (9% of ωB97M-V's).", "of_which_eV": {"zero-point": -0.26, "spin–orbit": 0.0}}, {"dissociative attachment": "e⁻ + PH(NHMe)2 → PH(NHMe) + NHMe⁻", "eV": {"ωB97M-V": 2.77, "PBE0-D3(BJ)": 2.73, "r²SCAN-D4": 2.58, "B2GP-PLYP-D3(BJ)": 2.71, "CCSD(T)": 2.71}, "agreement": "They agree on its sign, and span 0.19 eV (7% of ωB97M-V's).", "of_which_eV": {"zero-point": -0.28, "spin–orbit": 0.0}}, {"ion pair": "e⁻ + PH(NHMe)2 → PH(NHMe)⁻ + NHMe⁺ (rearranged) + e⁻", "eV": {"ωB97M-V": 8.45, "PBE0-D3(BJ)": 8.55, "r²SCAN-D4": 8.48, "B2GP-PLYP-D3(BJ)": 8.47, "CCSD(T)": 8.42}, "agreement": "They agree on its sign, and span 0.13 eV (2% of ωB97M-V's).", "of_which_eV": {"zero-point": -0.12, "spin–orbit": 0.0}}]}], "notes": ["In ωB97M-V the lowest dissociative ionisation here is e⁻ + PH(NHMe)2 → P(NHMe)2⁺ + H + 2 e⁻, at 8.76 eV. It's the lowest in the other methods too.", "In ωB97M-V the lowest dissociative attachment here is e⁻ + PH(NHMe)2 → PH(NHMe)⁻ + NHMe, at 2.51 eV. It's the lowest in the other methods too."]}, "structures": [{"species": "PH(NHMe)2", "spin": "singlet", "in_ωB97X-D3(BJ)": {"parts": [{"part": "P", "count": 1, "Hirshfeld_charge_e": 0.13}, {"part": "H", "count": 1, "distances_Å": {"P–H": 1.42}, "Hirshfeld_charge_e": -0.02}, {"part": "NHMe", "count": 2, "distances_Å": {"P–N": 1.692}, "Hirshfeld_charge_e": -0.05}], "angles_degrees": {"H–P–N": [95], "N–P–N": [112]}, "zero_point_energy_eV": 3.276, "atoms_Å": "P 0.000 0.000 0.000; H 0.662 0.207 -1.239; C -0.934 -2.144 -1.551; N -1.170 -1.049 -0.627; H -1.846 -2.369 -2.129; H -0.153 -1.844 -2.268; H -0.600 -3.076 -1.059; H -1.992 -1.152 -0.052; C 2.061 -1.899 0.095; N 1.281 -0.844 0.716; H 1.581 -2.893 0.144; H 3.055 -1.976 0.566; H 2.216 -1.652 -0.967; H 1.242 -0.884 1.723"}}, {"species": "PH(NHMe)2⁺", "spin": "doublet", "⟨S²⟩_in_ωB97M-V": 0.76, "starts_relaxed": {"by the learned potential": 26, "by DFT": 3}, "in_ωB97X-D3(BJ)": {"parts": [{"part": "P", "count": 1, "Hirshfeld_charge_e": 0.46, "Hirshfeld_spin": 0.53}, {"part": "H", "count": 1, "distances_Å": {"P–H": 1.417}, "Hirshfeld_charge_e": 0.06, "Hirshfeld_spin": 0.08}, {"part": "NHMe", "count": 1, "distances_Å": {"P–N": 1.619}, "Hirshfeld_charge_e": 0.2, "Hirshfeld_spin": 0.11}, {"part": "NHMe", "count": 1, "distances_Å": {"P–N": 1.63}, "Hirshfeld_charge_e": 0.28, "Hirshfeld_spin": 0.29}], "angles_degrees": {"H–P–N": [101, 114], "N–P–N": [110]}, "zero_point_energy_eV": 3.274, "atoms_Å": "P 0.000 0.000 0.000; H 0.696 1.227 0.139; C 1.257 -1.326 -2.069; N 0.086 -0.653 -1.479; H 1.451 -0.909 -3.067; H 1.089 -2.410 -2.151; H 2.137 -1.145 -1.438; H -0.746 -0.597 -2.052; C 0.641 -2.398 1.179; N 0.786 -0.942 1.073; H 0.154 -2.663 2.128; H 0.031 -2.766 0.345; H 1.634 -2.869 1.134; H 1.227 -0.475 1.859"}}], "run_times": ["ωB97X-D3(BJ) relaxations of a neutral species, with its vibrations, and its single points in four functionals and with spin–orbit coupling, and its ions at that structure, its Hartree–Fock orbitals and its dipole in small fields, in PySCF, 5 runs (1 to 14 atoms): 6 to 567 s each on 4 vCPUs (AMD EPYC, Intel Xeon).", "CCSD(T) in a quadruple-zeta basis, in PySCF, 8 runs (13 to 14 atoms): 160 to 1,005 s each on 8 vCPUs (AMD EPYC, Intel Xeon).", "search over the ions' shapes, conformers and spins, with the learned potential OrbMol-v2, 4 runs (6 to 14 atoms): 34 to 62 s each on 4 vCPUs (AMD EPYC, Intel Xeon).", "ωB97X-D3(BJ) relaxations of a cation, with its vibrations, and its single points in four functionals and with spin–orbit coupling, in PySCF, 5 runs (1 to 14 atoms): 4 to 754 s each on 4 vCPUs (AMD EPYC).", "ωB97X-D3(BJ) relaxations of an anion, in PySCF (14 atoms): 140 s on 4 vCPUs (AMD EPYC).", "ωB97X-D3(BJ) relaxations of an anion, with its vibrations, and its single points in four functionals and with spin–orbit coupling, in PySCF, 4 runs (1 to 13 atoms): 4 to 557 s each on 4 vCPUs (AMD EPYC, Intel Xeon).", "CCSD(T) in a quadruple-zeta basis, in PySCF, 9 runs (1 to 8 atoms): 4 to 191 s each on 4 vCPUs (AMD EPYC, Intel Xeon).", "search over shapes, conformers and spins, with the learned potential OrbMol-v2 (8 atoms): 16 s on 4 vCPUs (AMD EPYC)."]}